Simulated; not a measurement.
{"formula": "SrNi3Ga2", "space_group": "P6/mmm", "property": "Bader charges", "method": {"name": "r²SCAN, with Bader's analysis of the density", "program": "our DFT code", "known_error": "In our tests on over 100 crystals, our DFT code's and VASP's mean charges of an element differed by 0.01 e in the median, and by about 0.3 e at most, in perchlorates, where our DFT code's match a calculation with all the electrons."}, "notes": ["A Bader charge is not an oxidation state: in a salt it's usually smaller, and in an alloy it also counts how the atoms share the space.", "Our own script averages the atoms' charges, and gives any maximum of the density on a bond between two like atoms of a non-metal or metalloid to those atoms.", "Electrons between the atoms, as in an electride, count as an atom's unless the density has a maximum there."], "structure": {"cell": {"a": 5.369, "c": 3.755}, "sites": [["Sr", "1a", 0, 0, 0], ["Ni", "3g", 0.5, 0, 0.5], ["Ga", "2c", "1/3", "2/3", 0]], "relaxed_in": "r²SCAN", "starting_structure": "a calculated one from the Open Quantum Materials Database"}, "values": {"mean_charges_e": {"Sr": 1.32, "Ni": -0.44, "Ga": 0.0}, "mean_basin_volumes_Å3": {"Sr": 17.3, "Ni": 15.6, "Ga": 14.8}}, "ground_state": {"method": "r²SCAN", "program": "our DFT code", "energy_above_hull_meV_per_atom": 0, "magnetic_order": "none"}, "run_times": {"this_property": ["Our DFT code, r²SCAN single point with Bader charges (6 atoms, 1,053 k-points): 19 s on 4 vCPUs (AMD EPYC)."]}}